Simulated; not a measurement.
{"formula": "Ni6Ge2As", "space_group": "P-62m", "property": "electric field gradients and quadrupole couplings", "method": {"name": "r²SCAN", "program": "our DFT code", "known_error": "In our tests on 74 crystals, 83 quadrupole couplings of various elements lay typically 10% from the measured ones, and within 25% four times in five, though small ones can be far off."}, "notes": ["The gradients are for atoms at rest. Vzz is the tensor's principal value of largest size. A coupling is the size of eQVzz/h, for the isotope's tabulated quadrupole moment Q (Stone, IAEA, INDC(NDS)-0833, 2021). A site's number counts its element's sites in the structure's order."], "caution": "Some of these results are doubtful; see the notes after them.", "structure": {"cell": {"a": 6.182, "c": 3.253}, "sites": [["Ni", "3f", 0.2644, 0, 0], ["Ni", "3g", 0.607, 0, 0.5], ["Ge", "2c", "1/3", "2/3", 0], ["As", "1b", 0, 0, 0.5]], "relaxed_in": "r²SCAN", "starting_structure": "a guess, made by putting other elements into another crystal's structure, and relaxing or resizing it with learned potentials"}, "values": {"sites": {"Ni1": {"Vzz_1e21_V_per_m2": -1.74, "asymmetry": 0.79, "isotope": "61Ni", "quadrupole_coupling_size_MHz": 6.83, "highest_NQR_line_MHz": 3.76}, "Ni2": {"Vzz_1e21_V_per_m2": 0.93, "asymmetry": 0.14, "isotope": "61Ni", "quadrupole_coupling_size_MHz": 3.65, "highest_NQR_line_MHz": 1.83}, "Ge": {"Vzz_1e21_V_per_m2": 8.54, "asymmetry": 0.0, "isotope": "73Ge", "quadrupole_coupling_size_MHz": 40.5, "highest_NQR_line_MHz": 6.75}, "As": {"Vzz_1e21_V_per_m2": -3.09, "asymmetry": 0.0, "Vzz_axis": "along c", "isotope": "75As", "quadrupole_coupling_size_MHz": 23.2, "highest_NQR_line_MHz": 11.6}}}, "ground_state": {"method": "r²SCAN", "program": "our DFT code", "energy_above_hull_meV_per_atom": 20, "magnetic_order": "none"}, "notes_on_the_results": {"notes": ["By Löwdin's projections, As's p orbital along the axis of Vzz holds 1.29 electrons, and the two across it 1.31 each on average. These counts move charge from anions to cations, so they compare only between sites with like neighbours, and to about 0.03 electron. In our tests an imbalance of under 0.2 electron followed the gradient poorly.", "The gradient at Ni1 and Ni2 is less sure than the known error says. In our repeats of gradients over 0.3 × 10²¹ V/m² that passed our other checks, our DFT code's and VASP's sizes differed by over a quarter at 17 of 48 sites of Ni and 12 of 44 of Ir, against 4% of all others.", "At Ni1, Ni2 and Ge, a coarser mesh of k-points may change the gradient by up to a quarter, or by 0.04 × 10²¹ V/m² where it is small."]}, "run_times": {"this_property": ["Our DFT code, r²SCAN single point with electric field gradients (9 atoms, 4,225 k-points): 28 s on 16 vCPUs (AMD EPYC).", "Our DFT code, r²SCAN single point with electric field gradients (9 atoms, 2,420 k-points): 68 s on 4 vCPUs (AMD EPYC).", "Our DFT code, r²SCAN single point (9 atoms, 960 k-points): 49 s on 4 vCPUs (AMD EPYC).", "Together these used 15 vCPU-minutes."]}}